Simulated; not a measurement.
{"series": "Protons in whole cells of amorphous In–Ga–Zn oxides with Ga:Zn = 1:3", "what_changes": "In's share of the cations, and the rate of cooling where the members' names differ in it", "about": "These values are gathered from the members' own records, and the series may have further members that aren't given here. A pair of members is compared in the methods that have both. The methods disagree on it if two put it in opposite orders, each by more than any stated margin, and it's otherwise too close to tell if one is within that margin. Signs are counted likewise. A percentage is null where the mean size is within the margin. Agreement between methods doesn't show that they're right.", "quantities": [{"quantity": "the mean over cells of the level (+1/−1) between a cell's lowest forms, with H⁻ alone at −1, from the conduction edge, in eV", "methods_and_checks": ["Plane-wave PAW DFT, in periodic amorphous cells of about 72 metal atoms that a learned potential quenched and r²SCAN relaxed. r²SCAN found the structures, and the hybrids are single points there. DD-PBE0 has 1/ε∞ of exact exchange, and HISS is a double range-separated hybrid. \"HSE06, relaxed\" is no single point, but has each structure converged again in HSE06. The hybrids ran only at each cell's weightiest sites and saddles, of which there are mostly 10 to 25. The film wasn't annealed about the proton. At −1, H may be H⁻ on metal, or a hydroxyl beside two electrons that metals trap, which in In–Ga–Zn oxides is usually the lower. The methods share their cells, so they can agree on a difference that is only the cells' scatter, and the margin is only about one standard error of a difference. A formation energy has the Fermi level at the same method's conduction edge, with the atoms at rest, counts O from ½O₂ and H from ½H₂, and has Kumagai and Oba's correction for a charge's images, as the mean over the cell's converged structures at that charge. The level is the Fermi level at which the lowest forms that were found at the two charges tie, wherever they lie in the cell. It's counted from that edge, so one in the gap is negative. We found no measured thermodynamic level or formation energy of this defect in an amorphous film, so those and their trends with composition are unchecked. r²SCAN and HSE06 make H a shallow donor in crystalline ZnO, In₂O₃ and β-Ga₂O₃, as H or muonium is observed to be, while DD-PBE0 and HISS put its (+1/−1) level 0.3 eV under β-Ga₂O₃'s conduction edge. In dense amorphous InGaZnO₄ each method makes the lowest H⁺ stabler than the lowest H⁻ up to the conduction edge, in all eight cells, and in HSE06 no neutral atom was stable at any of 58 sites, as measured carriers and muons imply. A hydroxyl beside two trapped electrons, which was searched after that check, is stabler than the cell's lowest H⁺ at the edge in one of them in DD-PBE0 and HISS, and in none in r²SCAN or HSE06. With no bar set, H⁻'s filled level there (at the 50 or so sites where it stood out from the valence band) was on average 27% shallower in HSE06 than a measured state that grows with H but may be OH's, and 3 to 6% deeper in HISS and DD-PBE0. Five of hydrogen's harmonic wavenumbers in crystalline ZnO and In₂O₃ were 5.3% from measured ones in r²SCAN (root mean square, with the stretches' anharmonicity taken out), which just misses our bar of 5%. HSE06's gap of amorphous InGaZnO₄ is 21% under measured ones, and DD-PBE0's and HISS's are 8 to 9% over."], "members": [{"member": "In:Ga:Zn = 2:1:3, cooled at 10 K/ps", "note": "7 cells have it, and the standard error is about 0.05.", "r²SCAN": 1.11, "HSE06": 0.99, "DD-PBE0": 0.65, "HISS": 0.66, "HSE06, relaxed": 0.96}, {"member": "In:Ga:Zn = 5:1:3, cooled at 10 K/ps", "note": "6 cells have it, and the standard error is about 0.07.", "r²SCAN": 1.29, "HSE06": 1.18, "DD-PBE0": 0.86, "HISS": 0.83, "HSE06, relaxed": 1.14}], "agreement": {"margin": 0.1, "all methods": {"on_each_member's_sign": {"agree": 2, "disagree": 0}, "on_each_pair's_order": {"agree": 1, "disagree": 0}}, "HSE06 against r²SCAN": {"on_each_member's_sign": {"agree": 2, "disagree": 0}, "on_each_pair's_order": {"agree": 1, "disagree": 0}, "mean_difference": -0.115, "mean_absolute_difference_as_percent_of_the_mean_size": 9.6, "mean_absolute_difference_in_changes_between_members_as_percent_of_their_mean_size": 5.6}, "DD-PBE0 against r²SCAN": {"on_each_member's_sign": {"agree": 2, "disagree": 0}, "on_each_pair's_order": {"agree": 1, "disagree": 0}, "mean_difference": -0.445, "mean_absolute_difference_as_percent_of_the_mean_size": 37.1, "mean_absolute_difference_in_changes_between_members_as_percent_of_their_mean_size": 16.7}, "HISS against r²SCAN": {"on_each_member's_sign": {"agree": 2, "disagree": 0}, "on_each_pair's_order": {"agree": 1, "disagree": 0}, "mean_difference": -0.455, "mean_absolute_difference_as_percent_of_the_mean_size": 37.9, "mean_absolute_difference_in_changes_between_members_as_percent_of_their_mean_size": 5.6}, "HSE06, relaxed against r²SCAN": {"on_each_member's_sign": {"agree": 2, "disagree": 0}, "on_each_pair's_order": {"agree": 1, "disagree": 0}, "mean_difference": -0.15, "mean_absolute_difference_as_percent_of_the_mean_size": 12.5, "mean_absolute_difference_in_changes_between_members_as_percent_of_their_mean_size": 0.0}}}, {"quantity": "the mean over cells of the level (+1/−1) between a cell's lowest forms, with the lower of H⁻ and a hydroxyl beside two trapped electrons, from the conduction edge, in eV", "methods_and_checks": ["Plane-wave PAW DFT, in periodic amorphous cells of about 72 metal atoms that a learned potential quenched and r²SCAN relaxed. r²SCAN found the structures, and the hybrids are single points there. DD-PBE0 has 1/ε∞ of exact exchange, and HISS is a double range-separated hybrid. \"HSE06, relaxed\" is no single point, but has each structure converged again in HSE06. The hybrids ran only at each cell's weightiest sites and saddles, of which there are mostly 10 to 25. The film wasn't annealed about the proton. At −1, H may be H⁻ on metal, or a hydroxyl beside two electrons that metals trap, which in In–Ga–Zn oxides is usually the lower. The methods share their cells, so they can agree on a difference that is only the cells' scatter, and the margin is only about one standard error of a difference. A formation energy has the Fermi level at the same method's conduction edge, with the atoms at rest, counts O from ½O₂ and H from ½H₂, and has Kumagai and Oba's correction for a charge's images, as the mean over the cell's converged structures at that charge. The level is the Fermi level at which the lowest forms that were found at the two charges tie, wherever they lie in the cell. It's counted from that edge, so one in the gap is negative. At −1, H was also searched throughout the cell as a hydroxyl beside two electrons that metals trap, mostly by drawing two metals together as the O between them made way. That search was at (¼, ¼, ¼), and passed over any form whose undoing left the glass itself lower. Each such form has its own correction for images. It had no hops, so how fast it arises is unknown. We found no measured thermodynamic level or formation energy of this defect in an amorphous film, so those and their trends with composition are unchecked. r²SCAN and HSE06 make H a shallow donor in crystalline ZnO, In₂O₃ and β-Ga₂O₃, as H or muonium is observed to be, while DD-PBE0 and HISS put its (+1/−1) level 0.3 eV under β-Ga₂O₃'s conduction edge. In dense amorphous InGaZnO₄ each method makes the lowest H⁺ stabler than the lowest H⁻ up to the conduction edge, in all eight cells, and in HSE06 no neutral atom was stable at any of 58 sites, as measured carriers and muons imply. A hydroxyl beside two trapped electrons, which was searched after that check, is stabler than the cell's lowest H⁺ at the edge in one of them in DD-PBE0 and HISS, and in none in r²SCAN or HSE06. With no bar set, H⁻'s filled level there (at the 50 or so sites where it stood out from the valence band) was on average 27% shallower in HSE06 than a measured state that grows with H but may be OH's, and 3 to 6% deeper in HISS and DD-PBE0. Five of hydrogen's harmonic wavenumbers in crystalline ZnO and In₂O₃ were 5.3% from measured ones in r²SCAN (root mean square, with the stretches' anharmonicity taken out), which just misses our bar of 5%. HSE06's gap of amorphous InGaZnO₄ is 21% under measured ones, and DD-PBE0's and HISS's are 8 to 9% over."], "members": [{"member": "In:Ga:Zn = 2:1:3, cooled at 10 K/ps", "note": "7 cells have it, and the standard error is about 0.10. In 3 of those cells it rests on a trap that is shallow in r²SCAN, and half or more of such forms ionised in a larger cell.", "r²SCAN": 0.89, "HSE06": 0.72, "DD-PBE0": 0.38, "HISS": 0.46, "HSE06, relaxed": 0.67}, {"member": "In:Ga:Zn = 5:1:3, cooled at 10 K/ps", "note": "6 cells have it, and the standard error is about 0.04. In 4 of those cells it rests on a trap that is shallow in r²SCAN, and half or more of such forms ionised in a larger cell.", "r²SCAN": 1.08, "HSE06": 0.94, "DD-PBE0": 0.63, "HISS": 0.64, "HSE06, relaxed": 0.9}], "agreement": {"margin": 0.14, "all methods": {"on_each_member's_sign": {"agree": 2, "disagree": 0}, "on_each_pair's_order": {"agree": 1, "disagree": 0}}, "HSE06 against r²SCAN": {"on_each_member's_sign": {"agree": 2, "disagree": 0}, "on_each_pair's_order": {"agree": 1, "disagree": 0}, "mean_difference": -0.155, "mean_absolute_difference_as_percent_of_the_mean_size": 15.7, "mean_absolute_difference_in_changes_between_members_as_percent_of_their_mean_size": 15.8}, "DD-PBE0 against r²SCAN": {"on_each_member's_sign": {"agree": 2, "disagree": 0}, "on_each_pair's_order": {"agree": 1, "disagree": 0}, "mean_difference": -0.48, "mean_absolute_difference_as_percent_of_the_mean_size": 48.7, "mean_absolute_difference_in_changes_between_members_as_percent_of_their_mean_size": 31.6}, "HISS against r²SCAN": {"on_each_member's_sign": {"agree": 2, "disagree": 0}, "on_each_pair's_order": {"agree": 1, "disagree": 0}, "mean_difference": -0.435, "mean_absolute_difference_as_percent_of_the_mean_size": 44.2, "mean_absolute_difference_in_changes_between_members_as_percent_of_their_mean_size": 5.3}, "HSE06, relaxed against r²SCAN": {"on_each_member's_sign": {"agree": 2, "disagree": 0}, "on_each_pair's_order": {"agree": 1, "disagree": 0}, "mean_difference": -0.2, "mean_absolute_difference_as_percent_of_the_mean_size": 20.3, "mean_absolute_difference_in_changes_between_members_as_percent_of_their_mean_size": 21.1}}}, {"quantity": "the mean over cells of a cell's lowest formation energy at charge +1, with the Fermi level at the conduction edge, in eV", "methods_and_checks": ["Plane-wave PAW DFT, in periodic amorphous cells of about 72 metal atoms that a learned potential quenched and r²SCAN relaxed. r²SCAN found the structures, and the hybrids are single points there. DD-PBE0 has 1/ε∞ of exact exchange, and HISS is a double range-separated hybrid. \"HSE06, relaxed\" is no single point, but has each structure converged again in HSE06. The hybrids ran only at each cell's weightiest sites and saddles, of which there are mostly 10 to 25. The film wasn't annealed about the proton. At −1, H may be H⁻ on metal, or a hydroxyl beside two electrons that metals trap, which in In–Ga–Zn oxides is usually the lower. The methods share their cells, so they can agree on a difference that is only the cells' scatter, and the margin is only about one standard error of a difference. A formation energy has the Fermi level at the same method's conduction edge, with the atoms at rest, counts O from ½O₂ and H from ½H₂, and has Kumagai and Oba's correction for a charge's images, as the mean over the cell's converged structures at that charge. The level is the Fermi level at which the lowest forms that were found at the two charges tie, wherever they lie in the cell. It's counted from that edge, so one in the gap is negative. We found no measured thermodynamic level or formation energy of this defect in an amorphous film, so those and their trends with composition are unchecked. r²SCAN and HSE06 make H a shallow donor in crystalline ZnO, In₂O₃ and β-Ga₂O₃, as H or muonium is observed to be, while DD-PBE0 and HISS put its (+1/−1) level 0.3 eV under β-Ga₂O₃'s conduction edge. In dense amorphous InGaZnO₄ each method makes the lowest H⁺ stabler than the lowest H⁻ up to the conduction edge, in all eight cells, and in HSE06 no neutral atom was stable at any of 58 sites, as measured carriers and muons imply. A hydroxyl beside two trapped electrons, which was searched after that check, is stabler than the cell's lowest H⁺ at the edge in one of them in DD-PBE0 and HISS, and in none in r²SCAN or HSE06. With no bar set, H⁻'s filled level there (at the 50 or so sites where it stood out from the valence band) was on average 27% shallower in HSE06 than a measured state that grows with H but may be OH's, and 3 to 6% deeper in HISS and DD-PBE0. Five of hydrogen's harmonic wavenumbers in crystalline ZnO and In₂O₃ were 5.3% from measured ones in r²SCAN (root mean square, with the stretches' anharmonicity taken out), which just misses our bar of 5%. HSE06's gap of amorphous InGaZnO₄ is 21% under measured ones, and DD-PBE0's and HISS's are 8 to 9% over."], "members": [{"member": "In:Ga:Zn = 2:1:3, cooled at 10 K/ps", "note": "7 cells have it, and the standard error is about 0.06.", "r²SCAN": -1.41, "HSE06": -1.27, "DD-PBE0": -0.94, "HISS": -1.0, "HSE06, relaxed": -1.24}, {"member": "In:Ga:Zn = 5:1:3, cooled at 10 K/ps", "note": "6 cells have it, and the standard error is about 0.06.", "r²SCAN": -1.61, "HSE06": -1.49, "DD-PBE0": -1.17, "HISS": -1.19, "HSE06, relaxed": -1.45}], "agreement": {"margin": 0.09, "all methods": {"on_each_member's_sign": {"agree": 2, "disagree": 0}, "on_each_pair's_order": {"agree": 1, "disagree": 0}}, "HSE06 against r²SCAN": {"on_each_member's_sign": {"agree": 2, "disagree": 0}, "on_each_pair's_order": {"agree": 1, "disagree": 0}, "mean_difference": 0.13, "mean_absolute_difference_as_percent_of_the_mean_size": 8.6, "mean_absolute_difference_in_changes_between_members_as_percent_of_their_mean_size": 10.0}, "DD-PBE0 against r²SCAN": {"on_each_member's_sign": {"agree": 2, "disagree": 0}, "on_each_pair's_order": {"agree": 1, "disagree": 0}, "mean_difference": 0.455, "mean_absolute_difference_as_percent_of_the_mean_size": 30.1, "mean_absolute_difference_in_changes_between_members_as_percent_of_their_mean_size": 15.0}, "HISS against r²SCAN": {"on_each_member's_sign": {"agree": 2, "disagree": 0}, "on_each_pair's_order": {"agree": 1, "disagree": 0}, "mean_difference": 0.415, "mean_absolute_difference_as_percent_of_the_mean_size": 27.5, "mean_absolute_difference_in_changes_between_members_as_percent_of_their_mean_size": 5.0}, "HSE06, relaxed against r²SCAN": {"on_each_member's_sign": {"agree": 2, "disagree": 0}, "on_each_pair's_order": {"agree": 1, "disagree": 0}, "mean_difference": 0.165, "mean_absolute_difference_as_percent_of_the_mean_size": 10.9, "mean_absolute_difference_in_changes_between_members_as_percent_of_their_mean_size": 5.0}}}, {"quantity": "the mean over cells of a cell's lowest formation energy at charge −1 as H⁻, with the Fermi level at the conduction edge, in eV", "methods_and_checks": ["Plane-wave PAW DFT, in periodic amorphous cells of about 72 metal atoms that a learned potential quenched and r²SCAN relaxed. r²SCAN found the structures, and the hybrids are single points there. DD-PBE0 has 1/ε∞ of exact exchange, and HISS is a double range-separated hybrid. \"HSE06, relaxed\" is no single point, but has each structure converged again in HSE06. The hybrids ran only at each cell's weightiest sites and saddles, of which there are mostly 10 to 25. The film wasn't annealed about the proton. At −1, H may be H⁻ on metal, or a hydroxyl beside two electrons that metals trap, which in In–Ga–Zn oxides is usually the lower. The methods share their cells, so they can agree on a difference that is only the cells' scatter, and the margin is only about one standard error of a difference. A formation energy has the Fermi level at the same method's conduction edge, with the atoms at rest, counts O from ½O₂ and H from ½H₂, and has Kumagai and Oba's correction for a charge's images, as the mean over the cell's converged structures at that charge. The level is the Fermi level at which the lowest forms that were found at the two charges tie, wherever they lie in the cell. It's counted from that edge, so one in the gap is negative. We found no measured thermodynamic level or formation energy of this defect in an amorphous film, so those and their trends with composition are unchecked. r²SCAN and HSE06 make H a shallow donor in crystalline ZnO, In₂O₃ and β-Ga₂O₃, as H or muonium is observed to be, while DD-PBE0 and HISS put its (+1/−1) level 0.3 eV under β-Ga₂O₃'s conduction edge. In dense amorphous InGaZnO₄ each method makes the lowest H⁺ stabler than the lowest H⁻ up to the conduction edge, in all eight cells, and in HSE06 no neutral atom was stable at any of 58 sites, as measured carriers and muons imply. A hydroxyl beside two trapped electrons, which was searched after that check, is stabler than the cell's lowest H⁺ at the edge in one of them in DD-PBE0 and HISS, and in none in r²SCAN or HSE06. With no bar set, H⁻'s filled level there (at the 50 or so sites where it stood out from the valence band) was on average 27% shallower in HSE06 than a measured state that grows with H but may be OH's, and 3 to 6% deeper in HISS and DD-PBE0. Five of hydrogen's harmonic wavenumbers in crystalline ZnO and In₂O₃ were 5.3% from measured ones in r²SCAN (root mean square, with the stretches' anharmonicity taken out), which just misses our bar of 5%. HSE06's gap of amorphous InGaZnO₄ is 21% under measured ones, and DD-PBE0's and HISS's are 8 to 9% over."], "members": [{"member": "In:Ga:Zn = 2:1:3, cooled at 10 K/ps", "note": "7 cells have it, and the standard error is about 0.05.", "r²SCAN": 0.81, "HSE06": 0.71, "DD-PBE0": 0.35, "HISS": 0.33, "HSE06, relaxed": 0.67}, {"member": "In:Ga:Zn = 5:1:3, cooled at 10 K/ps", "note": "6 cells have it, and the standard error is about 0.14.", "r²SCAN": 0.97, "HSE06": 0.87, "DD-PBE0": 0.54, "HISS": 0.47, "HSE06, relaxed": 0.83}], "agreement": {"margin": 0.19, "all methods": {"on_each_member's_sign": {"agree": 2, "disagree": 0}, "on_each_pair's_order": {"agree": 0, "disagree": 0, "too_close_to_tell": 1}}, "HSE06 against r²SCAN": {"on_each_member's_sign": {"agree": 2, "disagree": 0}, "on_each_pair's_order": {"agree": 0, "disagree": 0, "too_close_to_tell": 1}, "mean_difference": -0.1, "mean_absolute_difference_as_percent_of_the_mean_size": 11.2, "mean_absolute_difference_in_changes_between_members_as_percent_of_their_mean_size": null}, "DD-PBE0 against r²SCAN": {"on_each_member's_sign": {"agree": 2, "disagree": 0}, "on_each_pair's_order": {"agree": 0, "disagree": 0, "too_close_to_tell": 1}, "mean_difference": -0.445, "mean_absolute_difference_as_percent_of_the_mean_size": 50.0, "mean_absolute_difference_in_changes_between_members_as_percent_of_their_mean_size": null}, "HISS against r²SCAN": {"on_each_member's_sign": {"agree": 2, "disagree": 0}, "on_each_pair's_order": {"agree": 0, "disagree": 0, "too_close_to_tell": 1}, "mean_difference": -0.49, "mean_absolute_difference_as_percent_of_the_mean_size": 55.1, "mean_absolute_difference_in_changes_between_members_as_percent_of_their_mean_size": null}, "HSE06, relaxed against r²SCAN": {"on_each_member's_sign": {"agree": 2, "disagree": 0}, "on_each_pair's_order": {"agree": 0, "disagree": 0, "too_close_to_tell": 1}, "mean_difference": -0.14, "mean_absolute_difference_as_percent_of_the_mean_size": 15.7, "mean_absolute_difference_in_changes_between_members_as_percent_of_their_mean_size": null}}}, {"quantity": "the mean over cells of the long-range barrier at charge +1, in eV", "methods_and_checks": ["Plane-wave PAW DFT, in periodic amorphous cells of about 72 metal atoms that a learned potential quenched and r²SCAN relaxed. r²SCAN found the structures, and the hybrids are single points there. DD-PBE0 has 1/ε∞ of exact exchange, and HISS is a double range-separated hybrid. \"HSE06, relaxed\" is no single point, but has each structure converged again in HSE06. The hybrids ran only at each cell's weightiest sites and saddles, of which there are mostly 10 to 25. The film wasn't annealed about the proton. At −1, H may be H⁻ on metal, or a hydroxyl beside two electrons that metals trap, which in In–Ga–Zn oxides is usually the lower. The methods share their cells, so they can agree on a difference that is only the cells' scatter, and the margin is only about one standard error of a difference. D is the diffusivity of one defect of charge +1 on a cell's network of hops, and the barrier is that of the lowest way across it. D at the edge is for the Fermi level at the conduction edge, if the proton freely becomes the cell's lowest hydride or, where that was searched, its lowest hydroxyl beside two trapped electrons, which are assumed not to move. It counts H's own three modes in each. A hydride can in fact hop, which may raise it by several decades where the (+1/−1) level is in the gap, while a lower form at −1 would lower it. For H⁺ in crystalline In₂O₃, HSE06's diffusivity at 450 °C was 6 times the measured one, within our bar of 30 times, but its activation energy was 44% (0.21 eV) too high, which misses our bar of 25%. In amorphous InGaZnO₄, HSE06's diffusivity (a geometric mean of eight cells) was off from four measured ones by a factor of 12 (from the logarithms' root mean square), within the bar of 30, being about 12 times too low at 100 °C and 19 times too high at 400. Its activation energy was 54% (0.44 eV) over the slope through those four, which misses the bar of 25%, and the other methods' were 46 to 68% over. The search was widened after the first comparison, in which HSE06 had a factor of 14 and 61%. The four are from one study, by way of a later paper's figure, of films rich in H whose ratio we took to be 1:1:1, and don't lie on one line: deuterium's slope up to 200 °C is 0.89 eV, and H's from 300 °C is 1.29. In crystalline ZnO, where we set no bar as measured slopes disagree, HSE06's diffusivity at 300 °C was about 85 times two measured ones, which traps may lower. Models of films' anneals and transistors' drift that were built on like calculations have missed their tests against measurements."], "members": [{"member": "In:Ga:Zn = 2:1:3, cooled at 10 K/ps", "note": "7 cells have it, and the standard error is about 0.05.", "r²SCAN": 1.31, "HSE06": 1.35, "DD-PBE0": 1.36, "HISS": 1.44, "HSE06, relaxed": 1.35}, {"member": "In:Ga:Zn = 5:1:3, cooled at 10 K/ps", "note": "6 cells have it, and the standard error is about 0.08.", "r²SCAN": 1.37, "HSE06": 1.41, "DD-PBE0": 1.42, "HISS": 1.51, "HSE06, relaxed": 1.41}], "agreement": {"margin": 0.11, "all methods": {"on_each_member's_sign": {"agree": 2, "disagree": 0}, "on_each_pair's_order": {"agree": 0, "disagree": 0, "too_close_to_tell": 1}}, "HSE06 against r²SCAN": {"on_each_member's_sign": {"agree": 2, "disagree": 0}, "on_each_pair's_order": {"agree": 0, "disagree": 0, "too_close_to_tell": 1}, "mean_difference": 0.04, "mean_absolute_difference_as_percent_of_the_mean_size": 3.0, "mean_absolute_difference_in_changes_between_members_as_percent_of_their_mean_size": null}, "DD-PBE0 against r²SCAN": {"on_each_member's_sign": {"agree": 2, "disagree": 0}, "on_each_pair's_order": {"agree": 0, "disagree": 0, "too_close_to_tell": 1}, "mean_difference": 0.05, "mean_absolute_difference_as_percent_of_the_mean_size": 3.7, "mean_absolute_difference_in_changes_between_members_as_percent_of_their_mean_size": null}, "HISS against r²SCAN": {"on_each_member's_sign": {"agree": 2, "disagree": 0}, "on_each_pair's_order": {"agree": 0, "disagree": 0, "too_close_to_tell": 1}, "mean_difference": 0.135, "mean_absolute_difference_as_percent_of_the_mean_size": 10.1, "mean_absolute_difference_in_changes_between_members_as_percent_of_their_mean_size": null}, "HSE06, relaxed against r²SCAN": {"on_each_member's_sign": {"agree": 2, "disagree": 0}, "on_each_pair's_order": {"agree": 0, "disagree": 0, "too_close_to_tell": 1}, "mean_difference": 0.04, "mean_absolute_difference_as_percent_of_the_mean_size": 3.0, "mean_absolute_difference_in_changes_between_members_as_percent_of_their_mean_size": null}}}, {"quantity": "the mean over cells of the formation energy at charge +1 at the top of the lowest way of hops across a cell, with the Fermi level at the conduction edge, in eV", "methods_and_checks": ["Plane-wave PAW DFT, in periodic amorphous cells of about 72 metal atoms that a learned potential quenched and r²SCAN relaxed. r²SCAN found the structures, and the hybrids are single points there. DD-PBE0 has 1/ε∞ of exact exchange, and HISS is a double range-separated hybrid. \"HSE06, relaxed\" is no single point, but has each structure converged again in HSE06. The hybrids ran only at each cell's weightiest sites and saddles, of which there are mostly 10 to 25. The film wasn't annealed about the proton. At −1, H may be H⁻ on metal, or a hydroxyl beside two electrons that metals trap, which in In–Ga–Zn oxides is usually the lower. The methods share their cells, so they can agree on a difference that is only the cells' scatter, and the margin is only about one standard error of a difference. A formation energy has the Fermi level at the same method's conduction edge, with the atoms at rest, counts O from ½O₂ and H from ½H₂, and has Kumagai and Oba's correction for a charge's images, as the mean over the cell's converged structures at that charge. The level is the Fermi level at which the lowest forms that were found at the two charges tie, wherever they lie in the cell. It's counted from that edge, so one in the gap is negative. For H⁺ in crystalline In₂O₃, HSE06's diffusivity at 450 °C was 6 times the measured one, within our bar of 30 times, but its activation energy was 44% (0.21 eV) too high, which misses our bar of 25%. In amorphous InGaZnO₄, HSE06's diffusivity (a geometric mean of eight cells) was off from four measured ones by a factor of 12 (from the logarithms' root mean square), within the bar of 30, being about 12 times too low at 100 °C and 19 times too high at 400. Its activation energy was 54% (0.44 eV) over the slope through those four, which misses the bar of 25%, and the other methods' were 46 to 68% over. The search was widened after the first comparison, in which HSE06 had a factor of 14 and 61%. The four are from one study, by way of a later paper's figure, of films rich in H whose ratio we took to be 1:1:1, and don't lie on one line: deuterium's slope up to 200 °C is 0.89 eV, and H's from 300 °C is 1.29. In crystalline ZnO, where we set no bar as measured slopes disagree, HSE06's diffusivity at 300 °C was about 85 times two measured ones, which traps may lower. Models of films' anneals and transistors' drift that were built on like calculations have missed their tests against measurements."], "members": [{"member": "In:Ga:Zn = 2:1:3, cooled at 10 K/ps", "note": "7 cells have it, and the standard error is about 0.04.", "r²SCAN": -0.1, "HSE06": 0.07, "DD-PBE0": 0.41, "HISS": 0.44, "HSE06, relaxed": 0.11}, {"member": "In:Ga:Zn = 5:1:3, cooled at 10 K/ps", "note": "6 cells have it, and the standard error is about 0.03.", "r²SCAN": -0.24, "HSE06": -0.07, "DD-PBE0": 0.25, "HISS": 0.32, "HSE06, relaxed": -0.04}], "agreement": {"margin": 0.06, "all methods": {"on_each_member's_sign": {"agree": 0, "disagree": 2}, "on_each_pair's_order": {"agree": 1, "disagree": 0}}, "HSE06 against r²SCAN": {"on_each_member's_sign": {"agree": 1, "disagree": 1}, "on_each_pair's_order": {"agree": 1, "disagree": 0}, "mean_difference": 0.17, "mean_absolute_difference_as_percent_of_the_mean_size": 100.0, "mean_absolute_difference_in_changes_between_members_as_percent_of_their_mean_size": 0.0}, "DD-PBE0 against r²SCAN": {"on_each_member's_sign": {"agree": 0, "disagree": 2}, "on_each_pair's_order": {"agree": 1, "disagree": 0}, "mean_difference": 0.5, "mean_absolute_difference_as_percent_of_the_mean_size": 294.1, "mean_absolute_difference_in_changes_between_members_as_percent_of_their_mean_size": 14.3}, "HISS against r²SCAN": {"on_each_member's_sign": {"agree": 0, "disagree": 2}, "on_each_pair's_order": {"agree": 1, "disagree": 0}, "mean_difference": 0.55, "mean_absolute_difference_as_percent_of_the_mean_size": 323.5, "mean_absolute_difference_in_changes_between_members_as_percent_of_their_mean_size": 14.3}, "HSE06, relaxed against r²SCAN": {"on_each_member's_sign": {"agree": 0, "disagree": 1, "too_close_to_tell": 1}, "on_each_pair's_order": {"agree": 1, "disagree": 0}, "mean_difference": 0.205, "mean_absolute_difference_as_percent_of_the_mean_size": 120.6, "mean_absolute_difference_in_changes_between_members_as_percent_of_their_mean_size": 7.1}}}, {"quantity": "the mean over cells of log10 of D, in cm²/s, at 300 °C", "methods_and_checks": ["Plane-wave PAW DFT, in periodic amorphous cells of about 72 metal atoms that a learned potential quenched and r²SCAN relaxed. r²SCAN found the structures, and the hybrids are single points there. DD-PBE0 has 1/ε∞ of exact exchange, and HISS is a double range-separated hybrid. \"HSE06, relaxed\" is no single point, but has each structure converged again in HSE06. The hybrids ran only at each cell's weightiest sites and saddles, of which there are mostly 10 to 25. The film wasn't annealed about the proton. At −1, H may be H⁻ on metal, or a hydroxyl beside two electrons that metals trap, which in In–Ga–Zn oxides is usually the lower. The methods share their cells, so they can agree on a difference that is only the cells' scatter, and the margin is only about one standard error of a difference. D is the diffusivity of one defect of charge +1 on a cell's network of hops, and the barrier is that of the lowest way across it. D at the edge is for the Fermi level at the conduction edge, if the proton freely becomes the cell's lowest hydride or, where that was searched, its lowest hydroxyl beside two trapped electrons, which are assumed not to move. It counts H's own three modes in each. A hydride can in fact hop, which may raise it by several decades where the (+1/−1) level is in the gap, while a lower form at −1 would lower it. For H⁺ in crystalline In₂O₃, HSE06's diffusivity at 450 °C was 6 times the measured one, within our bar of 30 times, but its activation energy was 44% (0.21 eV) too high, which misses our bar of 25%. In amorphous InGaZnO₄, HSE06's diffusivity (a geometric mean of eight cells) was off from four measured ones by a factor of 12 (from the logarithms' root mean square), within the bar of 30, being about 12 times too low at 100 °C and 19 times too high at 400. Its activation energy was 54% (0.44 eV) over the slope through those four, which misses the bar of 25%, and the other methods' were 46 to 68% over. The search was widened after the first comparison, in which HSE06 had a factor of 14 and 61%. The four are from one study, by way of a later paper's figure, of films rich in H whose ratio we took to be 1:1:1, and don't lie on one line: deuterium's slope up to 200 °C is 0.89 eV, and H's from 300 °C is 1.29. In crystalline ZnO, where we set no bar as measured slopes disagree, HSE06's diffusivity at 300 °C was about 85 times two measured ones, which traps may lower. Models of films' anneals and transistors' drift that were built on like calculations have missed their tests against measurements."], "members": [{"member": "In:Ga:Zn = 2:1:3, cooled at 10 K/ps", "note": "7 cells have it, and the standard error is about 0.5.", "r²SCAN": -12.2, "HSE06": -12.5, "DD-PBE0": -12.5, "HISS": -13.1, "HSE06, relaxed": -12.5}, {"member": "In:Ga:Zn = 5:1:3, cooled at 10 K/ps", "note": "6 cells have it, and the standard error is about 0.5.", "r²SCAN": -12.7, "HSE06": -12.9, "DD-PBE0": -12.9, "HISS": -13.4, "HSE06, relaxed": -12.8}], "agreement": {"margin": 0.69, "all methods": {"on_each_member's_sign": {"agree": 2, "disagree": 0}, "on_each_pair's_order": {"agree": 0, "disagree": 0, "too_close_to_tell": 1}}, "HSE06 against r²SCAN": {"on_each_member's_sign": {"agree": 2, "disagree": 0}, "on_each_pair's_order": {"agree": 0, "disagree": 0, "too_close_to_tell": 1}, "mean_difference": -0.25, "mean_absolute_difference_as_percent_of_the_mean_size": 2.0, "mean_absolute_difference_in_changes_between_members_as_percent_of_their_mean_size": null}, "DD-PBE0 against r²SCAN": {"on_each_member's_sign": {"agree": 2, "disagree": 0}, "on_each_pair's_order": {"agree": 0, "disagree": 0, "too_close_to_tell": 1}, "mean_difference": -0.25, "mean_absolute_difference_as_percent_of_the_mean_size": 2.0, "mean_absolute_difference_in_changes_between_members_as_percent_of_their_mean_size": null}, "HISS against r²SCAN": {"on_each_member's_sign": {"agree": 2, "disagree": 0}, "on_each_pair's_order": {"agree": 0, "disagree": 0, "too_close_to_tell": 1}, "mean_difference": -0.8, "mean_absolute_difference_as_percent_of_the_mean_size": 6.4, "mean_absolute_difference_in_changes_between_members_as_percent_of_their_mean_size": null}, "HSE06, relaxed against r²SCAN": {"on_each_member's_sign": {"agree": 2, "disagree": 0}, "on_each_pair's_order": {"agree": 0, "disagree": 0, "too_close_to_tell": 1}, "mean_difference": -0.2, "mean_absolute_difference_as_percent_of_the_mean_size": 1.6, "mean_absolute_difference_in_changes_between_members_as_percent_of_their_mean_size": null}}}, {"quantity": "the mean over cells of log10 of D at the edge, in cm²/s, at 300 °C", "methods_and_checks": ["Plane-wave PAW DFT, in periodic amorphous cells of about 72 metal atoms that a learned potential quenched and r²SCAN relaxed. r²SCAN found the structures, and the hybrids are single points there. DD-PBE0 has 1/ε∞ of exact exchange, and HISS is a double range-separated hybrid. \"HSE06, relaxed\" is no single point, but has each structure converged again in HSE06. The hybrids ran only at each cell's weightiest sites and saddles, of which there are mostly 10 to 25. The film wasn't annealed about the proton. At −1, H may be H⁻ on metal, or a hydroxyl beside two electrons that metals trap, which in In–Ga–Zn oxides is usually the lower. The methods share their cells, so they can agree on a difference that is only the cells' scatter, and the margin is only about one standard error of a difference. D is the diffusivity of one defect of charge +1 on a cell's network of hops, and the barrier is that of the lowest way across it. D at the edge is for the Fermi level at the conduction edge, if the proton freely becomes the cell's lowest hydride or, where that was searched, its lowest hydroxyl beside two trapped electrons, which are assumed not to move. It counts H's own three modes in each. A hydride can in fact hop, which may raise it by several decades where the (+1/−1) level is in the gap, while a lower form at −1 would lower it. For H⁺ in crystalline In₂O₃, HSE06's diffusivity at 450 °C was 6 times the measured one, within our bar of 30 times, but its activation energy was 44% (0.21 eV) too high, which misses our bar of 25%. In amorphous InGaZnO₄, HSE06's diffusivity (a geometric mean of eight cells) was off from four measured ones by a factor of 12 (from the logarithms' root mean square), within the bar of 30, being about 12 times too low at 100 °C and 19 times too high at 400. Its activation energy was 54% (0.44 eV) over the slope through those four, which misses the bar of 25%, and the other methods' were 46 to 68% over. The search was widened after the first comparison, in which HSE06 had a factor of 14 and 61%. The four are from one study, by way of a later paper's figure, of films rich in H whose ratio we took to be 1:1:1, and don't lie on one line: deuterium's slope up to 200 °C is 0.89 eV, and H's from 300 °C is 1.29. In crystalline ZnO, where we set no bar as measured slopes disagree, HSE06's diffusivity at 300 °C was about 85 times two measured ones, which traps may lower. Models of films' anneals and transistors' drift that were built on like calculations have missed their tests against measurements."], "members": [{"member": "In:Ga:Zn = 2:1:3, cooled at 10 K/ps", "note": "7 cells have it, and the standard error is about 0.5.", "r²SCAN": -12.2, "HSE06": -12.5, "DD-PBE0": -12.9, "HISS": -13.2, "HSE06, relaxed": -12.5}, {"member": "In:Ga:Zn = 5:1:3, cooled at 10 K/ps", "note": "6 cells have it, and the standard error is about 0.5.", "r²SCAN": -12.7, "HSE06": -12.9, "DD-PBE0": -12.9, "HISS": -13.4, "HSE06, relaxed": -12.8}], "agreement": {"margin": 0.71, "all methods": {"on_each_member's_sign": {"agree": 2, "disagree": 0}, "on_each_pair's_order": {"agree": 0, "disagree": 0, "too_close_to_tell": 1}}, "HSE06 against r²SCAN": {"on_each_member's_sign": {"agree": 2, "disagree": 0}, "on_each_pair's_order": {"agree": 0, "disagree": 0, "too_close_to_tell": 1}, "mean_difference": -0.25, "mean_absolute_difference_as_percent_of_the_mean_size": 2.0, "mean_absolute_difference_in_changes_between_members_as_percent_of_their_mean_size": null}, "DD-PBE0 against r²SCAN": {"on_each_member's_sign": {"agree": 2, "disagree": 0}, "on_each_pair's_order": {"agree": 0, "disagree": 0, "too_close_to_tell": 1}, "mean_difference": -0.45, "mean_absolute_difference_as_percent_of_the_mean_size": 3.6, "mean_absolute_difference_in_changes_between_members_as_percent_of_their_mean_size": null}, "HISS against r²SCAN": {"on_each_member's_sign": {"agree": 2, "disagree": 0}, "on_each_pair's_order": {"agree": 0, "disagree": 0, "too_close_to_tell": 1}, "mean_difference": -0.85, "mean_absolute_difference_as_percent_of_the_mean_size": 6.8, "mean_absolute_difference_in_changes_between_members_as_percent_of_their_mean_size": null}, "HSE06, relaxed against r²SCAN": {"on_each_member's_sign": {"agree": 2, "disagree": 0}, "on_each_pair's_order": {"agree": 0, "disagree": 0, "too_close_to_tell": 1}, "mean_difference": -0.2, "mean_absolute_difference_as_percent_of_the_mean_size": 1.6, "mean_absolute_difference_in_changes_between_members_as_percent_of_their_mean_size": null}}}]}